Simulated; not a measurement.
{"formula": "Pd5AuSn3", "space_group": "P6_3/mcm", "property": "relaxed structure and formation energy", "method": {"name": "r²SCAN", "program": "dft", "known_error": "On alloys and other crystals with few anions or none in our tests, it missed measured formation enthalpies by 0.05 eV per atom and volumes by 1.5% on average. Its competing phases and elements may have used any of our builds. Put on one zero, their energies agreed within 0.13 meV per atom in nine of ten, but about one magnetic run in fifty ended in another state."}, "notes": ["A learned potential took the relaxation's first steps, and DFT finished it. No distortion of lower symmetry was looked for, except any that an order of spins or orbitals brings, so the crystal may be unstable against one.", "The values with spin–orbit coupling rest on a further run, with no atom moved. All the others leave it out.", "The hull is built from a list of measured and predicted phases of these elements, in the same method. Most of those were relaxed by a learned potential and then loosely by DFT, which in a few left the potential's cell as it was.", "In our tests the cohesive energies of 22 transition metals missed by 0.4 eV per atom on average, and a compound carries its elements' errors in proportion.", "The states at the Fermi level are averaged over about 0.1 eV.", "A label such as Pd1 counts that element's sites, in the structure's order.", "The formation energy is relative to fcc Pd (ferromagnetic in r²SCAN, unlike the real metal; the moments lower that metal by about 10 meV per Pd atom), fcc Au and grey Sn.", "Our list of phases has no other structure of this formula, so none was compared.", "r²SCAN puts grey tin, the reference for Sn, about 0.1 eV per atom too far below white tin, the metal (against the real difference in Mehl et al., arXiv:2010.07168). So a metal's formation energy can be about 0.1 eV too high for each Sn atom, as our fit to measured intermetallics also finds, with a wide scatter. That changes its energy above the hull only where elemental Sn is a competing phase."], "values": {"formation_energy_eV_per_atom": -0.443, "energy_above_hull_meV_per_atom": 22, "cohesive_energy_eV_per_atom": 4.19, "band_gap_eV": 0.0, "states_at_fermi_level_per_eV_per_atom": 0.28, "unenhanced_sommerfeld_coefficient_mJ_per_K2_per_mol_of_atoms": 0.66, "density_g_per_cm3": 11.67, "volume_Å3_per_atom": 17.16, "magnetic_order": "none", "formation_energy_with_spin_orbit_eV_per_atom": -0.437, "band_gap_with_spin_orbit_eV": 0.0, "states_at_fermi_level_with_spin_orbit_per_eV_per_atom": 0.28, "dimensions_of_bonding": 3, "is_polar": false, "nearest_neighbours_Å": {"Pd–Sn": 2.63, "Pd–Au": 2.79, "Pd–Pd": 2.83}, "neighbours": {"Pd1": "8 Pd (2 at 2.83 and 6 at 3.11 Å) and 6 Sn at 2.89 Å", "Pd2": "5 Sn (1 at 2.63, 2 at 2.69 and 2 at 2.88 Å), 2 Au at 2.79 Å and 4 Pd at 3.11 Å", "Au": "6 Pd at 2.79 Å, 2 Au at 2.83 Å and 6 Sn at 3.23 Å", "Sn": "9 Pd at 2.63 to 2.89 Å and 2 Au at 3.23 Å"}, "shortest_distances_of_other_pairs_Å": {"Sn–Sn": 3.54}, "lowest_mixture_of_other_formulas": [{"formula": "Pd5Sn3", "space_group": "C2/c", "share_of_atoms": 0.889, "formation_energy_eV_per_atom": -0.523, "structure_is_by_analogy": true}, {"formula": "Au", "share_of_atoms": 0.111}], "energy_above_that_mixture_meV_per_atom": 22}, "structure": {"cell": {"a": 7.934, "c": 5.665}, "sites": [["Pd", "4d", "1/3", "2/3", 0], ["Pd", "6g", 0.3027, 0, 0.25], ["Au", "2b", 0, 0, 0], ["Sn", "6g", 0.6339, 0, 0.25]], "relaxed_in": "r²SCAN", "before_relaxation": {"source": "a calculated one from the Alexandria database", "space_group": "P6_3/mcm", "cell": {"a": 8.001, "c": 5.713}, "sites": [["Pd", "4d", "1/3", "2/3", 0], ["Pd", "6g", 0.3048, 0, 0.25], ["Au", "2b", 0, 0, 0], ["Sn", "6g", 0.6359, 0, 0.25]]}}, "notes_on_the_results": {"notes": ["The relaxed crystal is itself among the listed phases, one from Alexandria.", "No lower state came from starting with parallel spins."]}, "run_times": {"relaxation_and_ground_state": ["The learned potential PET-MAD, first guess at the structure, which DFT may not use (18 atoms): 12 s on 4 vCPUs (AMD EPYC).", "r²SCAN single point, 5 runs (18 atoms): from 13 s (175 k-points, light settings) to 41 s (441 k-points) on 4 vCPUs, summing to 1.9 min.", "r²SCAN relaxation (18 atoms, 175 k-points, 5 steps): 39 s on 4 vCPUs (Intel Xeon Platinum 8259CL).", "r²SCAN relaxation (18 atoms, 441 k-points, 5 steps): 30 s on 16 vCPUs (AMD EPYC).", "r²SCAN single point with band energies (18 atoms, 175 k-points, bands at 96 k-points): 21 s on 16 vCPUs (AMD EPYC).", "r²SCAN single point with density of states (18 atoms, 80 k-points, 640-point k-mesh for the density of states): 31 s on 4 vCPUs (Intel Xeon 6975P-C).", "r²SCAN+SOC single point with density of states (18 atoms, 80 k-points, 640-point k-mesh for the density of states): 2.1 min on 4 vCPUs (AMD EPYC).", "Together these used 35 vCPU-minutes."]}}